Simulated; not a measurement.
{"formula": "Bi12SiO20", "space_group": "I23", "property": "piezoelectric response", "method": {"name": "r²SCAN, from the Berry phases and stresses of strained cells, the Born charges and the vibrations at Γ, at 0 K", "program": "dft", "known_error": "In our tests of r²SCAN on three crystals like wurtzite, d₃₃ was 2 to 20% from the measured one, and a soft crystal's coefficients, or those whose electrons' and atoms' parts largely cancel, can be much further off."}, "notes": ["The coefficients are the independent ones of one domain, in Voigt's notation, with x along a and y in the plane of a and b. e is for a held strain, and d for a free crystal. Both change sign in the inverted crystal.", "The values leave out spin–orbit coupling.", "The remaining notes are on the crystal's structure and ground state.", "A crystal with this formula and space group has been made, but this one began from another, predicted structure, and needn't have the same arrangement of atoms.", "With spin–orbit coupling a gap in r²SCAN is usually too narrow, so it needn't be nearer the real one than the gap without."], "caution": "The crystal's structure or ground state is in some doubt; see the notes after the results.", "values": {"largest_longitudinal_e_C_per_m2": 0.81, "largest_longitudinal_d_pC_per_N": 13.5, "largest_shear_d_pC_per_N": 23.5, "size_of_hydrostatic_d_pC_per_N": 0.0, "largest_longitudinal_g_mV_m_per_N": 28.7, "largest_thickness_coupling_k2_percent": 1.5, "largest_shear_thickness_coupling_k2_percent": 3.5, "largest_clamped_film_e31f_C_per_m2": 0.77, "largest_harvesting_figure_GPa": 1.3, "e_C_per_m2": {"e14": -0.7}, "d_pC_per_N": {"d14": -23.5}, "elastic_constants_GPa": {"C11": 91.1, "C12": 35.0, "C44": 29.9}}, "measured": ["Measured: C11 129.8 GPa.", "Measured: C11 129 GPa (sillenite).", "Measured: C12 29.4 GPa (sillenite).", "Measured: C12 28 GPa (295 K).", "Measured: C44 24.7 GPa (cubic, single crystal, 298 K).", "Measured: C44 24.7 GPa.", "Measured: piezoelectric coefficient d14 40 pC/N (cubic, single crystal).", "Measured: piezoelectric coefficient d14 40.5 pC/N (sillenite, single crystal).", "Measured: piezoelectric coefficient e14 1 C/m² (cubic, single crystal)."], "structure": {"cell": {"a": 10.3}, "sites": [["Bi", "24f", 0.05, 0.1791, 0.3258], ["Si", "2a", 0, 0, 0], ["O", "8c", 0.092, 0.092, 0.092], ["O", "8c", 0.2388, 0.2388, 0.2388], ["O", "24f", 0.0081, 0.3665, 0.2525]], "relaxed_in": "r²SCAN", "starting_structure": "a calculated one from the Open Quantum Materials Database"}, "ground_state": {"method": "r²SCAN", "program": "dft", "energy_above_hull_meV_per_atom": 16, "magnetic_order": "none"}, "notes_on_the_results": {"notes": ["The longitudinal e is largest in size along [111], at −0.81 C/m². Of that, −0.07 comes from the electrons with the atoms held, and −0.74 from the atoms' shifts, to which the vibration at 33 cm⁻¹ (92% Bi, by kinetic energy) gives −0.66.", "A plate's most nearly longitudinal thickness vibration has a coupling k² of up to 1.5%, with the plate's normal along [111]. Along it, the static permittivity with the cell held is 51.4, and the stiffness against stretching is 94 GPa. A shear thickness vibration's k² is up to 3.5%, with the normal along (x, y, z) = (0.71, 0.00, 0.71). Its motion is along (x, y, z) = (0.00, 1.00, 0.00), with an e of 0.70 C/m² in size and a stiffness at zero field of 29.9 GPa. The static permittivity along that normal is 51.4.", "In a film that its substrate holds in the plane, the transverse coefficient e₃₁,f, which is the charge on its faces for a stretch in the plane, is up to 0.77 C/m² in size, with the film's normal along (x, y, z) = (0.43, 0.43, 0.79). With that normal, e₃₁,f is +0.77 C/m² for a stretch along (x, y, z) = (0.71, −0.71, 0.00), against +0.29 for one across that. Of the +0.77, +0.06 comes from the electrons with the atoms held, and +0.71 from the atoms' shifts, to which the vibration at 33 cm⁻¹ (92% Bi, by kinetic energy) gives +0.63. The harvesting figure e₃₁,f²/ε is up to 1.3 GPa, with the normal along (x, y, z) = (0.44, 0.44, 0.79), where the film's relative permittivity is 52.4.", "In size, the largest longitudinal d is 13.5 pC/N, along [111]. The largest voltage coefficient g of a plate with electrodes on its faces, which is d over the free crystal's permittivity, both along its normal, is 28.7 mV m/N, along [111]. The largest shear coefficient of any cut is 23.5 pC/N in size, with the field along [001], and the shear in the plane normal to the field. The crystal isn't polar, so an equal pressure on all sides gives no polarisation.", "The remaining notes are on the crystal's structure and ground state.", "The crystal lies 16 meV per atom above another structure of this formula, a measured one (COD 1533225) in space group I23 too but with its atoms arranged differently.", "The ground state's band edges weren't searched for again with spin–orbit coupling, so its gap with that may be too wide.", "Without spin–orbit coupling, a wide gap in r²SCAN of an oxide of Bi is typically within about 10% of the measured edge of absorption."]}, "run_times": {"this_property": ["r²SCAN DFPT Γ-point phonons, permittivity and Born charges with their ground state (33 atoms, 3×3×3 k-mesh, further k-points of its own for the field's response): 2.9 min on 16 vCPUs (Intel Xeon).", "r²SCAN single point with Berry-phase polarisation, 3 runs (33 atoms, 3×3×3 k-mesh): 59 to 65 s each on 4 vCPUs (Intel Xeon), summing to 3.1 min.", "Together these used 59 vCPU-minutes."]}}